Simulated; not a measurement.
{"formula": "Bi7Nb3O18", "space_group": "P1", "property": "point defect", "of": {"defect": "interstitial Bi"}, "method": {"name": "r²SCAN supercell at one k-point, searched from several starting structures in PBEsol, relaxed in VASP, given its energies by single points in our DFT code, corrected for its size, and set against HSE06's band edges", "program": "VASP 6.6.1 for the supercells' structures, with our DFT code for their energies, our DFT code for the band edges and the permittivity, and pydefect 0.10.1 for the correction", "known_error": "This sort of defect wasn't checked systematically, but donors' levels deeper than 0.1 eV were 0.4 eV from measured ones on average, and anion vacancies' 0.6 eV; formation energies were 0.5 eV off for Schottky and Frenkel pairs, nearly all in halides, and a like calculation of neutral oxygen vacancies was 0.8 eV off. All those tests but the oxygen vacancies' had VASP's energies for the supercells, and not our DFT code's. The cells weren't relaxed again in our DFT code, which would usually change the energies only slightly."}, "notes": ["Charges from +3 to +1 were calculated, in a supercell of 112 atoms whose images lie 10.1 Å apart. There, at one mean-value k-point, away from Γ, VASP relaxed twelve defect structures with PBEsol, and then, with r²SCAN, the best at each charge that the defect held. A relaxation stops, often at its first step in the second functional, once it is predicted to gain under 4 meV more in the first or 8 meV in the second, and that gain is counted. One that runs out of steps may have up to 50 meV left. The size correction (after Kumagai and Oba) uses a static permittivity of 44 to 188 by axis.", "Only its likeliest places were calculated, so a lower one may have been missed. Only the nearest neighbours are listed, so longer bonds may be left out. In such a compound of Bi and Nb, HSE06's gap may be too wide as well as too narrow, and the levels' depths err with it. The edges' error also passes into the formation energies of charged states, and of those with a shallow or localised carrier."], "caution": "Some of these results are doubtful; see the notes after them.", "values": {"host_band_gap_eV": 3.25, "stable_charges": [3, 1], "further_charges_may_be_stable": true, "transition_levels": [{"charges": "+3/+1", "above_valence_band_eV": 2.77, "below_conduction_band_eV": 0.48}], "formation_energy_with_fermi_level_at_valence_band_top_eV": {"+3": -3.91, "+1": 1.63}, "formation_energy_with_fermi_level_in_mid_gap_eV": 0.97, "growth_for_these_energies": {"favours_the_defect": "most", "chemical_potentials_from_elements_at_0_K_eV": {"Bi": 0.0}, "in_equilibrium_with": ["elemental Bi"]}, "opposite_growth": {"chemical_potentials_from_elements_at_0_K_eV": {"Bi": -1.58}, "in_equilibrium_with": ["O₂ gas at 1000 K and 1 bar", "solid Bi₄Nb₂O₁₁ (structure by analogy)"], "adds_to_formation_energy_eV": 1.58}}, "structure": {"cell": {"a": 6.668, "b": 7.623, "c": 16.656, "alpha": 103.24, "beta": 94.14, "gamma": 89.88}, "sites": [["Bi", "1a", 0, 0, 0], ["Bi", "1a", 0.0015, 0.4763, 0.9748], ["Bi", "1a", 0.1232, 0.5371, 0.6171], ["Bi", "1a", 0.1406, 0.034, 0.585], ["Bi", "1a", 0.2925, 0.9032, 0.7952], ["Bi", "1a", 0.3558, 0.3866, 0.7932], ["Bi", "1a", 0.4653, 0.7543, 0.0148], ["Bi", "1a", 0.4717, 0.2506, 0.0156], ["Bi", "1a", 0.6207, 0.8027, 0.6151], ["Bi", "1a", 0.6341, 0.2884, 0.5858], ["Bi", "1a", 0.6558, 0.0942, 0.1995], ["Bi", "1a", 0.7116, 0.5876, 0.1878], ["Bi", "1a", 0.9094, 0.7052, 0.4107], ["Bi", "1a", 0.9807, 0.2176, 0.4032], ["Nb", "1a", 0.1827, 0.8373, 0.1869], ["Nb", "1a", 0.1871, 0.3336, 0.1899], ["Nb", "1a", 0.4289, 0.4612, 0.4153], ["Nb", "1a", 0.4283, 0.9552, 0.409], ["Nb", "1a", 0.828, 0.6408, 0.7931], ["Nb", "1a", 0.832, 0.1337, 0.7889], ["O", "1a", 0.1171, 0.5028, 0.4337], ["O", "1a", 0.1224, 0.9274, 0.4429], ["O", "1a", 0.1278, 0.5774, 0.7581], ["O", "1a", 0.1327, 0.1736, 0.7752], ["O", "1a", 0.1322, 0.5953, 0.1989], ["O", "1a", 0.1592, 0.312, 0.0578], ["O", "1a", 0.1628, 0.7367, 0.0595], ["O", "1a", 0.2405, 0.0745, 0.1568], ["O", "1a", 0.2865, 0.8257, 0.6622], ["O", "1a", 0.3016, 0.9282, 0.2965], ["O", "1a", 0.3054, 0.9779, 0.9635], ["O", "1a", 0.3088, 0.3613, 0.2959], ["O", "1a", 0.3125, 0.4678, 0.9316], ["O", "1a", 0.3326, 0.3179, 0.644], ["O", "1a", 0.3511, 0.217, 0.4355], ["O", "1a", 0.4593, 0.9723, 0.5348], ["O", "1a", 0.4656, 0.6941, 0.39], ["O", "1a", 0.4696, 0.562, 0.5333], ["O", "1a", 0.4891, 0.3628, 0.1545], ["O", "1a", 0.4911, 0.7858, 0.1557], ["O", "1a", 0.5519, 0.0939, 0.8005], ["O", "1a", 0.5569, 0.6995, 0.7945], ["O", "1a", 0.6403, 0.0342, 0.0708], ["O", "1a", 0.6926, 1.0045, 0.3986], ["O", "1a", 0.6964, 0.3936, 0.3994], ["O", "1a", 0.7347, 0.5231, 0.0625], ["O", "1a", 0.7759, 0.1363, 0.6702], ["O", "1a", 0.7879, 0.5348, 0.6638], ["O", "1a", 0.8018, 0.4079, 0.8187], ["O", "1a", 0.8816, 0.7772, 0.5374], ["O", "1a", 0.8963, 0.8797, 0.7609], ["O", "1a", 0.9068, 0.1592, 0.9102], ["O", "1a", 0.9094, 0.8968, 0.1963], ["O", "1a", 0.9101, 0.2941, 0.2004], ["O", "1a", 0.9254, 0.7499, 0.9043], ["O", "1a", 0.9693, 0.2602, 0.5312]], "relaxed_in": "r²SCAN", "starting_structure": "a guess, made by putting other elements into another crystal's structure, and relaxing or resizing it with learned potentials"}, "ground_state": {"method": "r²SCAN", "program": "our DFT code", "energy_above_hull_meV_per_atom": 1, "magnetic_order": "none"}, "notes_on_the_results": {"notes": ["Aligned by the mean electrostatic potential, HSE06's valence-band top lies 0.46 eV below r²SCAN's, and its conduction-band bottom 0.32 eV above r²SCAN's, whose gap is 2.47 eV with the supercell's settings. These values leave out spin–orbit coupling, which hardly changes the ground state's gap. Unless it is said below, a deep level stays put while those edges move, so its depth changes by that edge's shift.", "The formation energies and levels are from single points in our DFT code with r²SCAN, at the same k-point, on the structures that VASP relaxed: the perfect cell's and the defect's at charges of +3, +2 and +1, and also as the trapped electron distorts it. The elements' energies are our DFT code's too, as the chemical potentials are. The structures, the spins, the orbitals that decide which states count, the band masses and the relaxation that follows a capture are VASP's. So are r²SCAN's own gap and band edges above.", "The level (+3/+1) takes more than one electron at once (negative U), and there the charge +2 lies 0.33 eV higher with its electron self-trapped (and its self-interaction taken out). It isn't known whether the defect can turn negative.", "At a charge of +3, it has 5 O at 2.19 to 2.58 Å. At a charge of +1, it has 4 O at 2.23 to 2.61 Å.", "The following capture's numbers are only for information, and aren't settled, since one of its two states is never stable. At a charge of +2 the defect can capture a hole from the valence-band top, which frees 3.10 eV. The atoms then move, by 1.5 amu^½ Å in mass-weighted distance, and give 0.42 eV to phonons, so the emission peaks at 2.68 eV. Of that relaxation, 0.22 eV is the correction for the cell's size, mostly for the ions' polarisation beyond it. The motion and its forces are only those within the cell. By the forces that set off that motion, the phonons' mean energy is 71 meV, and so the Huang–Rhys factor is 5.9. That makes the band 0.41 eV wide at half its height in the cold, and 0.43 eV at 300 K. The two states' parabolas cross 4.3 eV up, which is the classical barrier to capture without light. Any error in HSE06's gap passes into these energies. This capture is at the level (+3/+2), 3.10 eV above the valence-band top and 0.16 eV below the conduction-band bottom. That isn't among the levels above, since the state at a charge of +2 misses being stable by 0.33 eV where it comes nearest. In that state the electron traps itself. 25% of its orbital is on one Nb, with 60% in all on three more Nb, up to 5.4 Å away. The first Nb's 6 bonds to O, of 1.91 to 2.16 Å, lengthen by 0.01 Å.", "The search stops at a charge of +3, though the defect has more electrons to lose. So a level may be missing, and the formation energy too high where the Fermi level is low.", "These further numbers aren't settled. With a calculated band mass of 2.1 free-electron masses, a hydrogen-like model would bind the electron at a charge of 0 by under 0.01 eV.", "No charge more negative than +1 was calculated. The defect may rearrange again to take more carriers, so which of those are stable isn't known.", "These numbers aren't settled, and are only for information. With the Fermi level at the valence-band top, the formation energy came out at 4.88 eV or less at a charge of 0. A bound isn't a run's energy, but that of the next charge with a weakly bound carrier added.", "With the Fermi level at the valence-band top, the formation energy is −0.81 eV at a charge of +2. By these runs that charge is never stable.", "O₂ is taken as no richer than at 1000 K and 1 bar, and all else is at 0 K. With the Fermi level less than 1.30 eV above the valence-band top its energy is below zero, so it would form until it had pushed the Fermi level back.", "The remaining notes are on the crystal's structure and ground state.", "Without spin–orbit coupling, a wide gap in r²SCAN of an oxide of Bi is typically within about 10% of the measured edge of absorption."]}, "run_times": {"this_property": ["Our DFT code, r²SCAN single point (56 atoms, 12 k-points): 19 s on 16 vCPUs (AMD EPYC).", "Our DFT code, r²SCAN single point, 5 runs (1 k-point): from 62 s (113 atoms, charged cell) to 3.0 min (113 atoms, spin-polarised, charged cell) on 4 vCPUs (Intel Xeon), summing to 9.2 min.", "Our DFT code, HSE06 single point with band energies (56 atoms, 12 k-points, bands at 2 k-points): 11 min on 32 vCPUs (AMD EPYC).", "Our DFT code, r²SCAN single point with band energies (56 atoms, 32 k-points, bands at 4 k-points): 67 s on 16 vCPUs (Intel Xeon).", "Our DFT code, r²SCAN single point with band energies (56 atoms, 32 k-points, bands at 12 k-points): 8.0 min on 4 vCPUs (Intel Xeon).", "Our DFT code, r²SCAN DFPT Γ-point phonons, permittivity and Born charges with their ground state (56 atoms, 24 k-points, further k-points of its own for the field's response): 92 min on 16 vCPUs (AMD EPYC).", "pydefect, finite-size charge corrections, 20 runs: 2 to 10 s each on 4 vCPUs, summing to 84 s.", "Its runs, timed or not, include those on the perfect crystal, and any on an element, but not those behind its hull of competing phases."]}}